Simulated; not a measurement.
{"material": "amorphous Hf₀.₅Zr₀.₅O₁.₄₅N₀.₃₆ on Si", "family": "amorphous insulators on silicon, germanium and other cubic channels", "design": {"channel": "Si", "host": "Zr", "guest": "Hf", "share": 0.5, "nitrogen": 0.2}, "what": "one cell of amorphous Hf₀.₅Zr₀.₅O₁.₄₅N₀.₃₆", "formula": "Hf18Zr18N14O51", "method": "Quenched from the melt with the learned potential PET-MAD, which also gave the vibrations, and relaxed with its cell in r²SCAN (our DFT code). The gap with vibrations is from one snapshot, so its difference from the gap at rest is noisy. A gap is at Γ. It passes over one filled level for every 20 anions, and up to as many empty ones that are spread over fewer than ten atoms. The optical permittivity is from r²SCAN in VASP.", "check_against_measurements": {"summary": "This method failed its check, against internal photoemission from one group on 12 channels and photoemission from seven groups on silicon. Between channels, a change in the insulator's conduction edge over the channel's valence edge was 0.68 eV off (root mean square), where 0.5 was allowed and predicting no change gives 0.70. A change of insulator was 0.69 eV off for electrons, against 0.64, and 0.87 for holes, against 0.92. Without silica, both were about twice as far off as predicting no change. Against internal photoemission, the conduction edges of insulators other than silica lay 0.5 eV too low on silicon, on average, and 0.5 eV too high on germanium. Barriers for holes were 0.7 eV too high on average, and Al₂O₃'s and HfO₂'s on silicon 0.9 to 2.3 eV too high. Nine of the alloy channels weren't compared, SiGe among them. The channel's gap, which the barrier for electrons subtracts, is unchecked, as are the density, the permittivity and the bonds.", "properties": {}}, "caveats": ["By our own rule, a cell is partly crystallised if its cations' strongest Bragg peak is over half a perfect crystal's. Glassy ones have 0.15 to 0.4 of it, and some lie between.", "The hybrid's gaps of these glasses can miss those of real films by about 2 eV either way. Silica's is 9.9 eV against a measured 8.9 (Afanas'ev and Stesmans, 2000)."], "quench_ps": 13.8, "partly_crystallised": false, "density_g_cm3": 7.166, "optical_permittivity_zz": 4.858, "gap_ev": {"r2scan": 3.172, "hse06": 4.005, "dielectric_dependent_pbe0": 4.402, "dielectric_dependent_pbe0_with_vibrations": 4.462}, "cations": {"Hf": {"anions_around": 6.167, "median_bond_angstrom": 2.113}, "Zr": {"anions_around": 6.278, "median_bond_angstrom": 2.134}}, "largest_force_left_ev_angstrom": 0.059, "structure_from_learned_potential": {"lattice_angstrom": [[11.072, 0.0, 0.0], [0.0, 11.072, 0.0], [0.0, 0.0, 11.072]], "sites_fractional": [["Hf", 0.2778, 0.9024, 0.7611], ["Hf", 0.2464, 0.8461, 0.0236], ["O", 0.4383, 0.2393, 0.8557], ["Zr", 0.9789, 0.958, 0.1649], ["Zr", 0.1789, 0.4095, 0.7564], ["O", 0.8307, 0.5494, 0.7473], ["O", 0.4155, 0.6161, 0.5584], ["Zr", 0.5948, 0.2521, 0.1654], ["O", 0.1535, 0.5362, 0.631], ["O", 0.788, 0.7535, 0.3731], ["Hf", 0.5572, 0.5701, 0.1168], ["N", 0.0182, 0.9413, 0.3496], ["O", 0.21, 0.3112, 0.9354], ["Zr", 0.6548, 0.9652, 0.7329], ["Zr", 0.0938, 0.1551, 0.954], ["Hf", 0.1459, 0.1166, 0.6198], ["Zr", 0.7208, 0.0306, 0.0263], ["O", 0.9539, 0.3335, 0.3185], ["O", 0.267, 0.521, 0.3957], ["N", 0.9993, 0.142, 0.1697], ["Hf", 0.2172, 0.9059, 0.33], ["O", 0.7199, 0.5624, 0.2084], ["O", 0.4702, 0.577, 0.2782], ["O", 0.841, 0.6808, 0.9985], ["N", 0.1209, 0.8217, 0.873], ["O", 0.9471, 0.5575, 0.394], ["O", 0.5704, 0.6419, 0.9225], ["N", 0.7386, 0.2057, 0.0545], ["Hf", 0.4973, 0.8911, 0.2391], ["O", 0.7957, 0.9223, 0.1552], ["Zr", 0.8849, 0.2867, 0.1351], ["Zr", 0.2374, 0.6723, 0.5189], ["N", 0.0458, 0.1319, 0.7788], ["Zr", 0.5396, 0.8227, 0.9622], ["Zr", 0.0131, 0.6112, 0.0544], ["O", 0.3241, 0.0568, 0.6673], ["O", 0.9584, 0.2712, 0.9605], ["O", 0.0518, 0.5506, 0.8731], ["N", 0.5946, 0.7653, 0.1311], ["Zr", 0.4084, 0.0975, 0.9809], ["Zr", 0.4308, 0.6393, 0.7554], ["O", 0.554, 0.3938, 0.0528], ["O", 0.1126, 0.5107, 0.1928], ["O", 0.4746, 0.3276, 0.3243], ["Zr", 0.4402, 0.9736, 0.5241], ["O", 0.3904, 0.2161, 0.1246], ["N", 0.3395, 0.7925, 0.2268], ["O", 0.377, 0.0175, 0.3075], ["O", 0.2586, 0.7237, 0.7001], ["O", 0.184, 0.2874, 0.3348], ["Hf", 0.435, 0.2249, 0.6674], ["O", 0.2002, 0.0811, 0.4239], ["Hf", 0.3769, 0.3878, 0.9642], ["Zr", 0.2854, 0.6206, 0.2186], ["O", 0.5629, 0.0277, 0.9044], ["N", 0.5511, 0.864, 0.4188], ["Hf", 0.4761, 0.4813, 0.4377], ["O", 0.9063, 0.46, 0.0591], ["N", 0.3506, 0.4868, 0.8133], ["Hf", 0.0927, 0.4509, 0.3527], ["O", 0.9495, 0.0038, 0.9726], ["O", 0.9999, 0.3589, 0.7359], ["O", 0.5637, 0.0936, 0.6425], ["O", 0.5154, 0.3746, 0.5999], ["O", 0.154, 0.7201, 0.3501], ["O", 0.4182, 0.1633, 0.4869], ["O", 0.1628, 0.9458, 0.1489], ["Hf", 0.6512, 0.7317, 0.494], ["Zr", 0.9751, 0.761, 0.3979], ["Hf", 0.7936, 0.4526, 0.3765], ["O", 0.1823, 0.6831, 0.0698], ["O", 0.4702, 0.8724, 0.6913], ["N", 0.254, 0.0253, 0.9167], ["O", 0.0526, 0.7301, 0.5597], ["O", 0.584, 0.0579, 0.1578], ["N", 0.7569, 0.323, 0.7767], ["N", 0.7076, 0.8666, 0.8903], ["O", 0.8223, 0.0426, 0.7277], ["O", 0.3723, 0.5352, 0.0752], ["O", 0.73, 0.3233, 0.2631], ["Hf", 0.0728, 0.6887, 0.7473], ["Hf", 0.344, 0.1988, 0.3276], ["Hf", 0.7776, 0.7328, 0.1692], ["Zr", 0.6914, 0.4429, 0.6542], ["N", 0.992, 0.1736, 0.5302], ["O", 0.2958, 0.856, 0.4942], ["O", 0.9142, 0.7791, 0.7575], ["O", 0.8033, 0.3583, 0.5346], ["N", 0.6506, 0.5397, 0.4627], ["O", 0.1186, 0.9401, 0.6668], ["Hf", 0.8893, 0.4174, 0.8665], ["Hf", 0.0436, 0.155, 0.3584], ["O", 0.6098, 0.6162, 0.6988], ["Hf", 0.9814, 0.9467, 0.8025], ["O", 0.9639, 0.7418, 0.1935], ["Zr", 0.7498, 0.7024, 0.8089], ["Zr", 0.8858, 0.2172, 0.676], ["O", 0.4173, 0.9282, 0.0613], ["O", 0.2506, 0.2777, 0.6531], ["O", 0.7138, 0.8143, 0.6419], ["O", 0.3726, 0.7783, 0.888]]}, "structure_after_r2scan": {"lattice_angstrom": [[11.226, -0.094, -0.096], [-0.094, 11.181, 0.125], [-0.096, 0.125, 10.833]], "sites_fractional": [["Hf", 0.2787, 0.8968, 0.7527], ["Hf", 0.2458, 0.8494, 0.0251], ["O", 0.4409, 0.2431, 0.8561], ["Zr", 0.9782, 0.9545, 0.1646], ["Zr", 0.1842, 0.4019, 0.7511], ["O", 0.8234, 0.5495, 0.7531], ["O", 0.4169, 0.6166, 0.5554], ["Zr", 0.5934, 0.2574, 0.1668], ["O", 0.1531, 0.5308, 0.6252], ["O", 0.7862, 0.7481, 0.3779], ["Hf", 0.5494, 0.5758, 0.1174], ["N", 0.0224, 0.9352, 0.3519], ["O", 0.2134, 0.3092, 0.9341], ["Zr", 0.6651, 0.9664, 0.7282], ["Zr", 0.0937, 0.1515, 0.9549], ["Hf", 0.1533, 0.1214, 0.6196], ["Zr", 0.7067, 0.0355, 0.0349], ["O", 0.9547, 0.3306, 0.3134], ["O", 0.2641, 0.5186, 0.3951], ["N", 0.9874, 0.1356, 0.1699], ["Hf", 0.2154, 0.9046, 0.3336], ["O", 0.7114, 0.5644, 0.2071], ["O", 0.4669, 0.5848, 0.2808], ["O", 0.8356, 0.6805, 0.0011], ["N", 0.1274, 0.8229, 0.8642], ["O", 0.9482, 0.5528, 0.3933], ["O", 0.5629, 0.6475, 0.9195], ["N", 0.7306, 0.2096, 0.0524], ["Hf", 0.4916, 0.8862, 0.2421], ["O", 0.7975, 0.9215, 0.1513], ["Zr", 0.8821, 0.2835, 0.1353], ["Zr", 0.2387, 0.667, 0.5195], ["N", 0.0492, 0.137, 0.7742], ["Zr", 0.5343, 0.8286, 0.956], ["Zr", 0.0059, 0.6105, 0.0614], ["O", 0.33, 0.0556, 0.6652], ["O", 0.9651, 0.2718, 0.9646], ["O", 0.0465, 0.5528, 0.8807], ["N", 0.5912, 0.7692, 0.1304], ["Zr", 0.4069, 0.0987, 0.977], ["Zr", 0.4335, 0.6426, 0.7553], ["O", 0.549, 0.3999, 0.0548], ["O", 0.1081, 0.512, 0.1974], ["O", 0.4691, 0.333, 0.3228], ["Zr", 0.4417, 0.976, 0.5208], ["O", 0.391, 0.212, 0.1256], ["N", 0.3337, 0.7924, 0.2282], ["O", 0.3805, 0.0136, 0.3155], ["O", 0.2592, 0.7162, 0.7016], ["O", 0.1855, 0.2866, 0.3249], ["Hf", 0.4413, 0.2207, 0.6663], ["O", 0.2029, 0.0815, 0.4199], ["Hf", 0.3753, 0.3889, 0.9657], ["Zr", 0.2788, 0.6192, 0.2179], ["O", 0.5611, 0.0282, 0.9042], ["N", 0.55, 0.8608, 0.425], ["Hf", 0.476, 0.4809, 0.4383], ["O", 0.8995, 0.458, 0.0613], ["N", 0.3492, 0.488, 0.8112], ["Hf", 0.0903, 0.444, 0.3594], ["O", 0.9771, 0.9959, 0.968], ["O", 0.0019, 0.3642, 0.7351], ["O", 0.5643, 0.0901, 0.6408], ["O", 0.5184, 0.3738, 0.6037], ["O", 0.1526, 0.7205, 0.3527], ["O", 0.4219, 0.1654, 0.483], ["O", 0.1633, 0.9501, 0.1494], ["Hf", 0.6478, 0.7271, 0.5019], ["Zr", 0.9738, 0.7559, 0.4003], ["Hf", 0.7911, 0.4562, 0.3737], ["O", 0.1721, 0.689, 0.0729], ["O", 0.4722, 0.8648, 0.6993], ["N", 0.2558, 0.0255, 0.9112], ["O", 0.0536, 0.7269, 0.5638], ["O", 0.5818, 0.0604, 0.1651], ["N", 0.7644, 0.3189, 0.776], ["N", 0.7066, 0.8701, 0.8905], ["O", 0.8295, 0.0444, 0.719], ["O", 0.3652, 0.5338, 0.0769], ["O", 0.729, 0.322, 0.2663], ["Hf", 0.0742, 0.6856, 0.7512], ["Hf", 0.3427, 0.1982, 0.3216], ["Hf", 0.772, 0.7355, 0.1719], ["Zr", 0.6937, 0.4425, 0.6545], ["N", 0.0038, 0.1842, 0.5268], ["O", 0.2961, 0.8559, 0.503], ["O", 0.9181, 0.7768, 0.7632], ["O", 0.8048, 0.3595, 0.5341], ["N", 0.651, 0.5358, 0.4625], ["O", 0.1205, 0.9464, 0.6585], ["Hf", 0.8933, 0.4171, 0.8668], ["Hf", 0.048, 0.1544, 0.3547], ["O", 0.6125, 0.6232, 0.6922], ["Hf", 0.99, 0.9456, 0.7933], ["O", 0.9572, 0.7397, 0.1967], ["Zr", 0.7523, 0.7063, 0.8137], ["Zr", 0.8913, 0.2219, 0.6713], ["O", 0.4173, 0.9297, 0.0606], ["O", 0.2599, 0.2785, 0.6478], ["O", 0.7208, 0.8188, 0.641], ["O", 0.3671, 0.7767, 0.8931]]}, "run_times": ["r²SCAN and HSE06 on the channel's crystal in our DFT code (8 atoms): 26 s on 16 vCPUs (Intel Xeon).", "melt, quench and vibrations of the glass with PET-MAD, 6 runs (101 atoms): 2,020 to 2,096 s each on 4 vCPUs (AMD EPYC).", "r²SCAN relaxation of the glass in our DFT code, 6 runs (101 atoms): 279 to 682 s each on 16 vCPUs (AMD EPYC, Intel Xeon).", "levels of the glass in our DFT code, once with HSE06 and twice with dielectric-dependent PBE0, 6 runs (101 atoms): 320 to 596 s each on 16 vCPUs (AMD EPYC, Intel Xeon).", "melt and quench of the insulator on the channel with PET-MAD, 10 runs (215 atoms): 489 to 1,120 s each on 16 vCPUs (AMD EPYC, Intel Xeon).", "r²SCAN relaxation of the stack in our DFT code, 10 runs (215 atoms): 120 to 419 s each on 16 vCPUs (AMD EPYC)."]}